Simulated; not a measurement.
{"film": "amorphous In–Ga–Zn oxide (In:Ga:Zn = 4:2:3)", "defect": "one H in an oxygen vacancy", "method": "Plane-wave PAW DFT in VASP 6.6.1, with the potentials In_d, Ga_d_GW, Zn, O and H, at 450 eV, in a periodic amorphous cell of about 72 metal atoms, made self-consistent at the one k-point (¼, ¼, ¼). Each run begins with a rough one in PBEsol, which in a charged cell gives a BRMIX warning, as it starts from neutral atoms. Every run is a single point at a structure that r²SCAN relaxed in our DFT code, in a cell that a learned potential had quenched. A defect's structure is a minimum from a search about one site. It needn't be the lowest there, nor its charge the stable one. The cell has one defect for about 100 O, and a uniform background cancels any charge. Its O are matched to the perfect film's by the least movement, which also names any vacant site, and a distance from the defect is from the nearest of that site and its H. r²SCAN and LAK are meta-GGAs, and HSE06 is a screened hybrid. A quadrupole coupling, as NMR sees it, is C_Q = eQV_zz/h, where V_zz is the largest principal value in size of the electric field gradient at the nucleus, with the atoms at rest and no spin. η is that tensor's asymmetry, from 0 to 1, and near 1 the sign of C_Q means little. Q is 2.85783 for ²H, −25.58 for ¹⁷O, 772 for ¹¹⁵In, 107 for ⁷¹Ga and 122 for ⁶⁷Zn, in mb (Pyykkö, Mol. Phys. 116, 1328, 2018), the last good to 8%. The cores are frozen, so their polarisation is left out. The atoms described are any H, any hydroxyl's O, the nearest metal to any H on metal and, where electrons are trapped, the nearby metal or pair of metals whose spheres gain most s electrons in r²SCAN. Beside an H, those must also match the metals that hold the electrons in our DFT code. If that leaves no O or no metal, the most changed one is added, which is that within 4 Å whose 1s level the defect moves most, up or down. In, Ga and Zn count as bonded to O within 2.65, 2.35 and 2.5 Å, and to H within 2.45, 2.2 and 2.25, and H to O within 1.3.", "film's_making": "The film is modelled by 6 cubic, periodic and stoichiometric cells of 168 atoms, with no surface and no hydrogen of their own. A learned potential cooled each from a melt, at 10 K/ps from 1,900 to 700 K, at no pressure. 2 more of this film's cells were dropped for beginning to crystallise. r²SCAN relaxed the cells to zero pressure, though a cube keeps a shear stress of about 1 GPa, and aged them: it put a vacancy (neutral, and +2) or a proton at each O, or a hydride beside each metal atom, relaxed, undid that and relaxed again, and kept any form that was over 0.04 eV lower with no O–O or metal–metal bond. A wider search can still find lower ones. A sputtered or ALD film isn't made so, and its structure may differ.", "known_errors": "Against PySCF's r²SCAN with all electrons in 11 small molecules, the gradients at In, Ga and Zn were on average 10 to 12% too small with the usual potentials, and 2 to 4% with semicore ones, which free the next s and p shells. With either they were about 4% too small at O, and 3% too large at H. In four cells of amorphous InGaZnO₄, semicore potentials raised In's by 10%, Ga's by 9% and Zn's by 4%. No value here is corrected for that. In five defects' cells with the usual potentials, a cutoff of 600 eV or four k-points moved an element's in r²SCAN by under 1% on average. No larger cell was tried, and no second code has repeated a film.", "lab_check": "Against seven measured couplings of Zn, Ga and O in crystalline oxides and hydroxides, r²SCAN's median miss was 20%, which misses our bar of 15%, LAK's 20% and HSE06's 18%. r²SCAN's were 20 to 26% too small at three Ga, 43% at the one Zn, and up to 17% too large at three O. With semicore potentials, which we tried afterwards, its median miss was 18%. We found none at In or H, or in a film.", "series": "Quadrupole couplings: single H atoms in oxygen vacancies in amorphous In–Ga–Zn oxide (In:Ga:Zn = 4:2:3)", "cell": {"name": "cell 3, site 76", "atoms_with_no_defect": "In32 Ga16 Zn24 O96", "side_Å": 13.0, "film's_density_g/cm³": 6.04}, "charge": "+1", "hydrogen_is": "H on metal", "metals_about_the_vacant_site_in_the_perfect_film": "In3", "atoms_within_4_Å_of_the_defect_or_described_below,_by_their_numbers_in_this_cell,_xyz_in_Å": "the vacant site: 0.05 -0.06 -0.18; H 167: 0.00 0.00 0.00; In 27: 0.61 1.05 1.58; In 16: -1.93 0.60 -0.48; In 0: 1.46 -0.23 -2.15; O 93: -1.00 2.27 0.54; O 140: 0.82 -2.11 -1.48; O 127: -2.53 -0.36 1.28; In 29: -1.31 -1.96 1.79; O 77: 2.32 -0.20 1.83; O 150: 2.83 0.78 -0.87; O 156: -2.14 -0.61 -2.12; O 74: 0.00 -0.64 3.08; In 26: -1.15 -2.39 -2.06; O 87: 0.32 0.99 -3.35; O 99: 0.54 -2.87 1.71; O 119: 1.48 2.94 0.98; O 80: -1.75 -3.03 -0.08; Zn 50: 3.56 -0.68 0.31; Ga 34: -0.01 3.73 -0.09; Ga 46: 1.68 -1.50 3.03; In 10: 1.24 -3.74 -0.07; O 115: -3.32 2.07 -0.77", "about_this_form": ["The perfect film here is a lower form of the cell, to which the search for this defect led."], "nuclei": [{"nucleus": "²H of atom 167", "is": "an H on metal", "neighbours_(and_how_many_O_each_metal_has)": "In at 1.99 Å (5 O), In at 2.08 Å (4 O); nearest O at 2.54 and 2.71 Å", "C_Q_MHz": {"r²SCAN": 0.023, "LAK": 0.024, "HSE06": 0.024}, "η": {"r²SCAN": 0.88, "LAK": 0.89, "HSE06": 0.83}}, {"nucleus": "¹⁷O of atom 140", "is": "the most changed O within 4 Å", "neighbours_(and_how_many_O_each_metal_has)": "In at 2.07 Å (5 O), In at 2.09 Å (4 O), In at 2.20 Å (6 O)", "from_the_defect_Å": 2.55, "in_the_perfect_film": "In at 2.06 Å (5 O), In at 2.15 Å (6 O), In at 2.17 Å (5 O)", "moved_from_there_Å": 0.28, "in_the_perfect_film_in_r²SCAN": {"C_Q_MHz": 5.88, "η": 0.35}, "C_Q_MHz": {"r²SCAN": 6.38, "LAK": 5.92, "HSE06": 6.68}, "η": {"r²SCAN": 0.67, "LAK": 0.7, "HSE06": 0.66}}, {"nucleus": "¹¹⁵In of atom 27", "is": "the nearest metal to an H on metal", "neighbours": "O at 2.14, 2.16, 2.16, 2.27 and 2.34 Å; H at 1.99 Å; nearest metal Ga at 3.12 Å", "from_the_defect_Å": 1.99, "in_the_perfect_film": "O at 2.11, 2.16, 2.16, 2.18, 2.34 and 2.36 Å; nearest metal Ga at 3.14 Å", "moved_from_there_Å": 0.05, "in_the_perfect_film_in_r²SCAN": {"C_Q_MHz": 208, "η": 0.67}, "C_Q_MHz": {"r²SCAN": 169, "LAK": 166, "HSE06": 177}, "η": {"r²SCAN": 0.82, "LAK": 0.81, "HSE06": 0.82}}], "other_atoms_within_4_Å": {"columns": "the atom (and its neighbours), its distance from the defect in Å, C_Q in MHz in the perfect film in r²SCAN, the same here in r²SCAN, LAK and HSE06, and η here in r²SCAN", "rows": ["In 16 (4 O and 1 H, was 5 O) 2.08 224 223 220 236 0.44", "In 0 (4 O, was 5 O) 2.43 -122 196 193 209 0.33", "O 93 (In3Ga) 2.54 -2.33 -2.12 -2.05 -2.21 0.45", "O 127 (In3) 2.86 5.31 5.59 5.08 5.91 0.12", "In 29 (5 O) 2.96 -246 -215 -213 -226 0.92", "O 77 (InGaZn2) 2.96 -2.22 -2.52 -2.46 -2.62 0.78", "O 150 (In3Zn) 2.98 2.30 2.52 2.47 -2.59 0.96", "O 156 (In2Zn) 2.98 5.31 5.41 4.91 5.70 0.48", "O 74 (In2GaZn) 3.15 -2.68 -2.67 -2.69 -2.68 0.90", "In 26 (5 O) 3.23 -198 -105 -104 -111 0.49", "O 87 (InZn2) 3.35 5.60 5.78 5.41 5.97 0.62", "O 99 (In2GaZn) 3.38 2.17 -2.16 -2.02 2.36 0.99", "O 119 (In2Ga2) 3.43 -2.06 -2.05 1.88 -2.21 0.98", "O 80 (In2Ga) 3.47 4.88 4.95 4.57 5.20 0.38", "Zn 50 (5 O) 3.59 10.0 8.4 8.5 8.4 0.21", "Ga 34 (5 O) 3.73 -15.5 -12.2 -12.5 -12.8 0.88", "Ga 46 (5 O) 3.77 -23.9 -23.5 -23.7 -24.5 0.56", "In 10 (6 O) 3.87 252 -286 -285 -303 0.72", "O 115 (In3) 3.98 4.50 4.52 4.05 4.85 0.18"]}, "run_times": ["r²SCAN ground state, with core levels and field gradients, in VASP, 2 runs (168 atoms): 616 to 910 s each on 16 vCPUs (AMD EPYC, Intel Xeon).", "LAK ground state, with core levels and field gradients, in VASP (168 atoms): 843 s on 16 vCPUs (AMD EPYC).", "HSE06 ground state, with core levels and field gradients, in VASP (168 atoms): 3,397 s on 16 vCPUs (AMD EPYC)."]}